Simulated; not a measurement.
{"formula": "BaAgCrSe3", "space_group": "P2_1/m", "property": "relaxed structure and formation energy", "method": {"name": "r²SCAN", "program": "dft", "known_error": "On compounds other than oxides and halides in our tests, it missed measured formation enthalpies by 0.06 eV per atom and volumes by 1.6% on average. Its competing phases and elements may have used one too. Put on one zero, their energies agreed within 0.13 meV per atom in nine of ten, but about one magnetic run in fifty ended in another state."}, "notes": ["A learned potential took the relaxation's first steps, and DFT finished it. No distortion of lower symmetry was looked for, except any that an order of spins or orbitals brings, so the crystal may be unstable against one.", "The hull is built from a list of measured and predicted phases of these elements, in the same method. Most of those were relaxed by a learned potential and then loosely by DFT, which in a few left the potential's cell as it was.", "In our tests the cohesive energies of 22 transition metals missed by 0.4 eV per atom on average, and a compound carries its elements' errors in proportion.", "A label such as Se1 counts that element's sites, in the structure's order.", "Our list of phases has no other structure of this formula, so none was compared.", "Its gap is called direct or indirect in the zone of the magnetic cell, which is twice as large as the crystal's primitive cell and folds its bands.", "r²SCAN can choose the wrong magnetic order, or give one to a crystal that really has none."], "caution": "Some of these results are doubtful; see the notes after them.", "values": {"formation_energy_eV_per_atom": -1.143, "energy_above_hull_meV_per_atom": 52, "cohesive_energy_eV_per_atom": 3.81, "band_gap_eV": 0.7, "gap_is_direct": true, "least_direct_gap_eV": 0.7, "density_g_per_cm3": 6.1, "volume_Å3_per_atom": 24.23, "magnetic_order": "antiferromagnetic", "kind_of_order_is_decided_in_this_method": false, "net_moment_μB_per_formula_unit": 0.0, "dimensions_of_bonding": 3, "is_polar": false, "nearest_neighbours_Å": {"Cr–Se": 2.5, "Ag–Se": 2.6, "Ba–Se": 3.27}, "neighbours": {"Ag": "4 Se (1 at 2.60, 2 at 2.68 and 1 at 2.84 Å) and 2 Ag at 2.78 Å [AgSe₄ tetrahedron, angles 99 to 120°]", "Ba": "8 Se at 3.27 to 3.62 Å", "Cr": "6 Se at 2.50 to 2.71 Å [CrSe₆ octahedron, angles 79 to 102°]", "Se1": "1 Ag at 2.60 Å, 2 Cr at 2.68 Å and 3 Ba (2 at 3.36 and 1 at 3.58 Å)", "Se2": "3 Cr (1 at 2.50 and 2 at 2.61 Å) and 2 Ba at 3.27 Å", "Se3": "3 Ag (2 at 2.68 and 1 at 2.84 Å), 1 Cr at 2.71 Å and 3 Ba (2 at 3.34 and 1 at 3.62 Å)"}, "shortest_distances_of_other_pairs_Å": {"Ag–Cr": 3.3, "Ag–Ba": 3.64, "Cr–Cr": 3.81}, "lowest_mixture_of_other_formulas": [{"formula": "BaCr2Se4", "space_group": "Pmmn", "share_of_atoms": 0.583, "formation_energy_eV_per_atom": -1.297, "structure_is_by_analogy": true}, {"formula": "BaAg2Se2", "space_group": "Pnma", "share_of_atoms": 0.417, "formation_energy_eV_per_atom": -1.051, "structure_is_by_analogy": true}], "energy_above_that_mixture_meV_per_atom": 52}, "structure": {"cell": {"a": 7.901, "b": 4.066, "c": 9.537, "beta": 108.36}, "sites": [["Ag", "2e", 0.0837, 0.25, 0.0969], ["Ba", "2e", 0.2321, 0.25, 0.7718], ["Cr", "2e", 0.672, 0.25, 0.6456], ["Se", "2e", 0.1173, 0.25, 0.3773], ["Se", "2e", 0.5412, 0.25, 0.3702], ["Se", "2e", 0.7127, 0.25, 0.9387]], "relaxed_in": "r²SCAN", "before_relaxation": {"source": "a calculated one from the Open Quantum Materials Database", "space_group": "P2_1/m", "cell": {"a": 7.911, "b": 4.092, "c": 9.56, "beta": 108.55}, "sites": [["Ag", "2e", 0.088, 0.25, 0.0998], ["Ba", "2e", 0.2307, 0.25, 0.7709], ["Cr", "2e", 0.6721, 0.25, 0.6456], ["Se", "2e", 0.1207, 0.25, 0.3811], ["Se", "2e", 0.5384, 0.25, 0.3708], ["Se", "2e", 0.7106, 0.25, 0.939]]}}, "notes_on_the_results": {"notes": ["Through its 4 Se, Ag shares edges with 2 Ag, 3 Ba and 2 Cr, and corners with 2 Ag (Ag–Se–Ag 99°), 6 Ba and 1 Cr. Through its 8 Se, Ba shares faces with 2 Ba and 1 Cr, edges with 3 Ag, 4 Ba and 3 Cr, and corners with 6 Ag and 6 Cr. Through its 6 Se, Cr shares a face with 1 Ba, edges with 2 Ag, 3 Ba and 4 Cr, and corners with 1 Ag and 6 Ba.", "The formation energy is relative to fcc Ag, bcc Ba, antiferromagnetic bcc Cr and trigonal Se.", "The magnetic order is undecided, since the lowest states are too close to rank with confidence.", "The gap depends on the order: in r²SCAN and on the same k-points, another state, with a net moment of 3.0 μB per formula unit, has a gap that is 0.11 eV narrower.", "Without a U, the gap in r²SCAN of a compound with moments on an open d shell can be several times too narrow."]}, "run_times": {"relaxation_and_ground_state": ["The learned potential PET-OMat, first guess at the structure, which DFT may not use (12 atoms): 9 s on 4 vCPUs (AMD EPYC).", "r²SCAN single point, 7 runs (12 atoms): from 15 s (60 k-points, light settings) to 42 s (60 k-points, spin-polarised, light settings) on 4 vCPUs, summing to 3.1 min.", "r²SCAN single point, 13 runs (spin-polarised): from 9 s (12 atoms, 96 k-points, light settings) to 45 s (48 atoms, 24 k-points, light settings) on 16 vCPUs (AMD EPYC), summing to 4.2 min.", "r²SCAN relaxation (12 atoms, 60 k-points, spin-polarised, 5 steps): 18 s on 16 vCPUs (AMD EPYC).", "r²SCAN single point with band energies, 2 runs (24 atoms, 72 k-points, spin-polarised): 33 s (bands at 5 k-points) and 84 s (bands at 100 k-points) on 16 vCPUs (AMD EPYC).", "Together these used 1.9 vCPU-hours."]}}